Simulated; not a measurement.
{"formula": "Rb2LiPS4", "space_group": "Fddd", "property": "refractive index and optical absorption", "method": {"name": "r²SCAN+rVV10 by independent particles, moved to HSE06's gap, without excitons, local fields, phonons or spin–orbit coupling", "program": "dft", "known_error": "In our tests on 54 crystals with direct gaps over 1.2 eV, it missed the refractive index measured below the gap by 3% on average, while Abbe numbers were about a quarter too high, and absorption near the edge was often only half the measured."}, "notes": ["The onsets share the error of HSE06's gap. In our tests on 150 semiconductors to which it gave 1 to 4 eV, HSE06 missed the measured gap by 0.3 eV on average, and was up to about 1 eV too narrow in ionic ones.", "Coordinates of k are in the reciprocal axes of the conventional cell.", "The remaining notes are on the crystal's structure and ground state.", "The gap in r²SCAN+rVV10 is typically 20 to 30% too narrow, by our tests."], "caution": "The crystal's structure or ground state is in some doubt; see the notes after the results.", "structure": {"origin_choice": 2, "cell": {"a": 5.706, "b": 12.858, "c": 23.425}, "sites": [["Rb", "16g", 0.125, 0.125, 0.3026], ["Li", "8a", 0.125, 0.125, 0.125], ["P", "8b", 0.125, 0.125, 0.625], ["S", "32h", 0.0826, 0.2823, 0.8248]], "relaxed_in": "r²SCAN+rVV10", "starting_structure": "a calculated one from the Alexandria database"}, "values": {"refractive_index_at_long_wavelengths": 1.91, "electronic_permittivity": 3.65, "refractive_index_at_589_nm": 1.96, "refractive_index_at_589_nm_by_polarisation": {"along a": 1.98, "along b": 1.96, "along c": 1.95}, "birefringence_at_long_wavelengths": 0.025, "birefringence_at_589_nm": 0.027, "abbe_number": 25, "onset_of_direct_absorption_at_1_per_μm_eV": 4.12, "onset_above_band_gap_eV": 0.28, "onset_of_direct_absorption_at_10_per_μm_eV": 5.02, "direct_absorption_at_589_nm_per_μm": 0, "efficiency_of_an_ideal_solar_cell_0.5_μm_thick_by_direct_absorption_percent": 0.0}, "ground_state": {"method": "r²SCAN+rVV10", "program": "dft", "energy_above_hull_meV_per_atom": 47, "magnetic_order": "none"}, "notes_on_the_results": {"notes": ["Every transition is moved up by 0.78 eV, which makes the least direct gap 3.89 eV, as in HSE06. The band gap in HSE06 is 3.84 eV, and without phonons nothing is absorbed between the two.", "The transition across r²SCAN+rVV10's least direct gap, at a point near k = (0.51, 0.02, 0), is weak: its Kane energy 2|p|²/m is 0.01 eV, as a mean over polarisations (0.00 along a, 0.00 along b and 0.03 along c). The first transition at that point whose mean Kane energy is 1 eV or more lies 1.77 eV higher.", "Some polarisation reaches 1 per μm at 4.10 eV, and at 4.23 eV all of them do, a spread of 0.14 eV. By axis, it is first reached at 4.23 eV along a, 4.10 eV along b and 4.18 eV along c.", "Up to 11 eV, the mean ε₂, smoothed by 0.1 eV, has peaks of 3.7 at 5.7 eV, 5.0 at 7.1 eV, 8.1 at 8.7 eV and 5.4 at 9.7 eV.", "The remaining notes are on the crystal's structure and ground state.", "The crystal lies 47 meV per atom above another structure of this formula, one from our own calculations in space group C2/c."]}, "run_times": {"this_property": ["HSE06 single point with band energies (16 atoms, 15 k-points, bands at 7 k-points): 29 s on 16 vCPUs (Intel Xeon).", "r²SCAN+rVV10 single point with independent-particle optics (16 atoms, 48 k-points, 24-point k-mesh for the optics, 127 bands, k·p interpolation between the k-points): 1.9 min on 4 vCPUs (Intel Xeon).", "r²SCAN+rVV10 single point with independent-particle optics (16 atoms, 48 k-points, 1 k-point for the optics, 34 empty bands): 53 s on 4 vCPUs (Intel Xeon).", "Together these used 19 vCPU-minutes."]}}